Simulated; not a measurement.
{"formula": "C6H8Br2HgN2", "space_group": "P-1", "property": "electric field gradients and quadrupole couplings", "method": {"name": "r²SCAN+rVV10", "program": "dft", "known_error": "These runs use's own PAW data, which differ from the ground state's."}, "notes": ["The gradients are for atoms at rest. Vzz is the tensor's principal value of largest size. A coupling is the size of eQVzz/h, for the isotope's tabulated quadrupole moment Q (Stone, IAEA, INDC(NDS)-0833, 2021). A site's number counts its element's sites in the structure's order.", "Spin–orbit coupling is left out, which can move the gradients at and beside Hg. In our tests it moved some heavy elements' by next to nothing, and Bi's in Bi₂Se₃ by over half.", "We haven't compared a gradient at Hg with measurement, so the known error doesn't cover it.", "Our tests had no ²H, and no ¹⁴N in a molecule. Where water or a CH₃, NH₃ or NH₄ group turns, a measured coupling is an average, and can be far smaller.", "The remaining notes are on the crystal's structure and ground state.", "The gap in r²SCAN+rVV10 is typically 20 to 30% too narrow, by our tests."], "values": {"sites": {"N1": {"Vzz_1e21_V_per_m2": -10.2, "asymmetry": 0.41, "isotope": "14N", "quadrupole_coupling_size_MHz": 5.05, "highest_NQR_line_MHz": 4.31}, "N2": {"Vzz_1e21_V_per_m2": -8.06, "asymmetry": 0.53, "isotope": "14N", "quadrupole_coupling_size_MHz": 3.98, "highest_NQR_line_MHz": 3.51}, "H1": {"Vzz_1e21_V_per_m2": 2.62, "asymmetry": 0.03, "isotope": "2H", "quadrupole_coupling_size_MHz": 0.181, "highest_NQR_line_MHz": 0.137}, "H2": {"Vzz_1e21_V_per_m2": 2.66, "asymmetry": 0.09, "isotope": "2H", "quadrupole_coupling_size_MHz": 0.184, "highest_NQR_line_MHz": 0.142}, "H3": {"Vzz_1e21_V_per_m2": 2.67, "asymmetry": 0.05, "isotope": "2H", "quadrupole_coupling_size_MHz": 0.184, "highest_NQR_line_MHz": 0.141}, "H4": {"Vzz_1e21_V_per_m2": 2.74, "asymmetry": 0.04, "isotope": "2H", "quadrupole_coupling_size_MHz": 0.189, "highest_NQR_line_MHz": 0.144}, "H5": {"Vzz_1e21_V_per_m2": 2.53, "asymmetry": 0.04, "isotope": "2H", "quadrupole_coupling_size_MHz": 0.175, "highest_NQR_line_MHz": 0.133}, "H6": {"Vzz_1e21_V_per_m2": 2.67, "asymmetry": 0.02, "isotope": "2H", "quadrupole_coupling_size_MHz": 0.185, "highest_NQR_line_MHz": 0.139}, "H7": {"Vzz_1e21_V_per_m2": 2.68, "asymmetry": 0.04, "isotope": "2H", "quadrupole_coupling_size_MHz": 0.185, "highest_NQR_line_MHz": 0.141}, "H8": {"Vzz_1e21_V_per_m2": 2.62, "asymmetry": 0.09, "isotope": "2H", "quadrupole_coupling_size_MHz": 0.181, "highest_NQR_line_MHz": 0.14}, "Hg": {"Vzz_1e21_V_per_m2": -34.1, "asymmetry": 0.42, "Vzz_axis": "towards a neighbouring Br", "isotope": "201Hg", "quadrupole_coupling_size_MHz": 319, "highest_NQR_line_MHz": 164}, "C1": {"Vzz_1e21_V_per_m2": 3.36, "asymmetry": 0.37}, "C2": {"Vzz_1e21_V_per_m2": 2.58, "asymmetry": 0.72}, "C3": {"Vzz_1e21_V_per_m2": 0.76, "asymmetry": 0.13}, "C4": {"Vzz_1e21_V_per_m2": 3.72, "asymmetry": 0.41}, "C5": {"Vzz_1e21_V_per_m2": 2.99, "asymmetry": 0.7}, "C6": {"Vzz_1e21_V_per_m2": 0.99, "asymmetry": 0.59}, "Br1": {"Vzz_1e21_V_per_m2": 34.3, "asymmetry": 0.13, "isotope": "79Br", "quadrupole_coupling_size_MHz": 256, "highest_NQR_line_MHz": 128}, "Br2": {"Vzz_1e21_V_per_m2": 36.8, "asymmetry": 0.41, "isotope": "79Br", "quadrupole_coupling_size_MHz": 275, "highest_NQR_line_MHz": 141}}}, "structure": {"cell": {"a": 3.972, "b": 10.283, "c": 12.102, "alpha": 105.68, "beta": 94.95, "gamma": 98.64}, "sites": [["N", "2i", 0.1575, 0.3613, 0.0723], ["N", "2i", 0.2257, 0.2475, 0.2533], ["H", "2i", 0.0879, 0.8428, 0.1211], ["H", "2i", 0.1217, 0.9212, 0.8483], ["H", "2i", 0.2632, 0.3889, 0.7432], ["H", "2i", 0.3394, 0.9449, 0.0507], ["H", "2i", 0.3304, 0.4291, 0.8978], ["H", "2i", 0.4462, 0.7868, 0.0617], ["H", "2i", 0.3613, 0.6405, 0.1856], ["H", "2i", 0.4329, 0.5749, 0.6584], ["Hg", "2i", 0.2606, 0.1517, 0.423], ["C", "2i", 0.0135, 0.7642, 0.9365], ["C", "2i", 0.0189, 0.1793, 0.1556], ["C", "2i", 0.2345, 0.8398, 0.0483], ["C", "2i", 0.3623, 0.4306, 0.1706], ["C", "2i", 0.3982, 0.3717, 0.2616], ["C", "2i", 0.4535, 0.429, 0.8203], ["Br", "2i", 0.2342, 0.0486, 0.6632], ["Br", "2i", 0.2232, 0.6702, 0.4666]], "relaxed_in": "r²SCAN+rVV10", "starting_structure": "a measured one from the Crystallography Open Database"}, "ground_state": {"method": "r²SCAN+rVV10", "program": "dft", "energy_above_hull_meV_per_atom": 235, "magnetic_order": "none"}, "run_times": {"this_property": ["r²SCAN+rVV10 single point with electric field gradients (38 atoms, 108 k-points): 67 s on 4 vCPUs (Intel Xeon)."]}}